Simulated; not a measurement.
{"formula": "CaCu4Ag8", "space_group": "I4/mmm", "property": "electric field gradients and quadrupole couplings", "method": {"name": "r²SCAN", "program": "dft", "known_error": "In our tests on 74 crystals, 83 quadrupole couplings of various elements lay typically 10% from the measured ones, and within 25% four times in five, though small ones can be far off."}, "notes": ["The gradients are for atoms at rest. Vzz is the tensor's principal value of largest size. A coupling is the size of eQVzz/h, for the isotope's tabulated quadrupole moment Q (Stone, IAEA, INDC(NDS)-0833, 2021). A site's number counts its element's sites in the structure's order."], "caution": "Some of these results are doubtful; see the notes after them.", "values": {"sites": {"Ca": {"Vzz_1e21_V_per_m2": -0.26, "asymmetry": 0.0, "isotope": "43Ca", "quadrupole_coupling_size_MHz": 0.26, "highest_NQR_line_MHz": 0.056}, "Cu": {"Vzz_1e21_V_per_m2": -2.73, "asymmetry": 0.92, "Vzz_axis": "at 32° to its shortest bond (to Cu)", "isotope": "63Cu", "quadrupole_coupling_size_MHz": 14.5, "highest_NQR_line_MHz": 8.24}, "Ag1": {"Vzz_1e21_V_per_m2": 4.9, "asymmetry": 0.53}, "Ag2": {"Vzz_1e21_V_per_m2": -7.43, "asymmetry": 0.05}}}, "structure": {"cell": {"a": 9.2, "c": 5.105}, "sites": [["Ca", "2a", 0, 0, 0], ["Cu", "8f", 0.25, 0.25, 0.25], ["Ag", "8i", 0.3481, 0, 0], ["Ag", "8j", 0.2816, 0.5, 0]], "relaxed_in": "r²SCAN", "starting_structure": "a calculated one from the Alexandria database"}, "ground_state": {"method": "r²SCAN", "program": "dft", "energy_above_hull_meV_per_atom": 39, "magnetic_order": "none"}, "notes_on_the_results": {"notes": ["At Cu, a coarser mesh of k-points changes the gradient by 8%.", "By Löwdin's projections, Cu's d orbitals hold 9.83 electrons, and dxy + dx²−y² − (dxz + dyz)/2 − dz² is +0.01, with z along the axis of Vzz. These counts move charge from anions to cations, so they compare only between sites with like neighbours, and to about 0.03 electron. A positive imbalance makes Vzz more positive, but uneven p orbitals, which aren't counted, often outweigh it.", "At Ca, Ag1 and Ag2, a coarser mesh of k-points may change the gradient by up to a quarter, or by 0.04 × 10²¹ V/m² where it is small.", "Where the asymmetry is near 1, Vzz's sign and axis say little."]}, "run_times": {"this_property": ["r²SCAN single point with electric field gradients (13 atoms, 1,029 k-points): 20 s on 16 vCPUs (Intel Xeon).", "r²SCAN single point with electric field gradients (13 atoms, 500 k-points): 65 s on 4 vCPUs (Intel Xeon).", "r²SCAN single point (13 atoms, 500 k-points): 65 s on 4 vCPUs (Intel Xeon).", "Together these used 14 vCPU-minutes."]}}